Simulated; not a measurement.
{"formula": "Tl2ScPaTe4", "space_group": "P2/m", "property": "plasma frequency and Fermi velocity", "method": {"name": "r²SCAN+rVV10", "program": "The DFT code and BoltzTraP2 26.3.1", "known_error": "In our tests on 28 metals, its plasma frequencies missed the measured ones by 13% in the median and were mostly too high, most of all in the magnets Fe and FeSn, at 1.7 and 2.6 times the measured."}, "notes": ["BoltzTraP2 interpolated the bands from 1586 irreducible k-points. The sums over the Fermi surface are at 300 K, without spin–orbit coupling. The plasma frequency is Drude's, unscreened. All electrons are taken to have one mean free path λ, which isn't calculated. Correlations that make electrons heavier are left out.", "In reality an actinide's 5f bands are much changed by spin–orbit coupling and by correlation, which are left out, so these figures are only a rough guide wherever those bands reach the Fermi level.", "These are the figures of the magnetic order that is given, and can change much with that order.", "The remaining notes are on the crystal's structure and ground state.", "Few compounds of Pa have been made, so a missing competing phase is likelier than usual.", "A partly filled 5f shell has several states in r²SCAN, and a calculation can end in one that is up to 0.1 eV per atom above the lowest, with another gap and another ranking of the magnetic orders. In our tests, r²SCAN's volumes for metals with moments on uranium, plutonium or americium ran from 6% too small to 15% too large.", "The ground state's moments on protactinium are the spins alone, without the orbital moments that spin–orbit coupling brings. The real moments on protactinium, and their order, may be quite different, and in many such metals they vanish.", "DFT can miss strong correlation in the 5f bands of protactinium, so the real states at the Fermi level may be quite different.", "r²SCAN+rVV10 can give a metal moments that are too large, or that the real one lacks, and can choose the wrong order."], "caution": "The crystal's structure or ground state is in some doubt; see the notes after the results.", "structure": {"cell": {"a": 7.498, "b": 4.241, "c": 8.586, "beta": 106.02}, "sites": [["Tl", "1a", 0, 0, 0], ["Tl", "1e", 0.5, 0.5, 0], ["Sc", "1f", 0, 0.5, 0.5], ["Pa", "1g", 0.5, 0, 0.5], ["Te", "2m", 0.2233, 0, 0.7085], ["Te", "2n", 0.2475, 0.5, 0.2807]], "relaxed_in": "r²SCAN+rVV10", "starting_structure": "a calculated one from the Alexandria database"}, "values": {"plasma_frequency_eV": 0.92, "rms_fermi_velocity_1e5_m_per_s": 1.84, "resistivity_times_mean_free_path_1e-16_ohm_m2": 112, "lowest_plasma_frequency_eV": 0.36, "highest_plasma_frequency_eV": 1.27, "resistivity_times_mean_free_path_along_best_axis_1e-16_ohm_m2": 63.0, "resistivity_times_mean_free_path_along_worst_axis_1e-16_ohm_m2": 593, "spin_polarisation_of_current_percent": 100}, "ground_state": {"method": "r²SCAN+rVV10", "program": "dft", "energy_above_hull_meV_per_atom": 37, "magnetic_order": "ferromagnetic", "kind_of_order_is_decided_in_this_method": false}, "notes_on_the_results": {"notes": ["The plasma frequency is 1.27 eV along a, 0.89 along b and 0.36 normal to the ab plane, with a root mean square of 0.92.", "The resistivity times λ is 63.0 × 10⁻¹⁶ Ω m² along a, 109 along b and 593 normal to the ab plane, with a harmonic mean of 112.", "The mean plasma frequency is 0.92 eV for the majority spin and 0.02 eV for the minority spin, which add in squares. In these sums the two spins have 0.32 and 0.00 states per eV and atom. With one relaxation time, the current's spin polarisation is 100%, in favour of the majority spin.", "The remaining notes are on the crystal's structure and ground state.", "The magnetic order is undecided, since the lowest states are too close to rank with confidence.", "Spin–orbit coupling takes the ground state's density of states at the Fermi level from 0.33 to 0.45 per eV per atom."]}, "run_times": {"this_property": ["r²SCAN+rVV10 single point with band energies, 8 runs (8 atoms, 360 k-points, spin-polarised): from 16 s (bands at 84 k-points) to 88 s (bands at 793 k-points) on 16 vCPUs, summing to 5.5 min.", "BoltzTraP2, band interpolation and Boltzmann transport, 4 runs (8 atoms, 8 bands): from 3 s (225 irreducible k-points) to 16 s (1,586 irreducible k-points) on 4 vCPUs (AMD EPYC), summing to 28 s.", "Together these used 90 vCPU-minutes."]}}